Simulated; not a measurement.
{"formula": "SrCu2GeSe4", "space_group": "Ama2", "property": "point defect", "of": {"defect": "Mg on Cu's site"}, "method": {"name": "r²SCAN supercell at one k-point, searched from several starting structures in PBEsol, corrected for its size, and set against HSE06's band edges", "program": "VASP 6.6.1, with our DFT code for the band edges and the permittivity, and pydefect 0.10.1 for the correction"}, "notes": ["Charges from +1 to −3 were calculated, in a supercell of 48 atoms whose images lie 10.8 Å apart. There, at one mean-value k-point, away from Γ, VASP relaxed 19 defect structures with PBEsol, and then, with r²SCAN, the best at each charge that the defect held. A relaxation stops, often at its first step in the second functional, once it is predicted to gain under 4 meV more in the first or 8 meV in the second, and that gain is counted. One that runs out of steps may have up to 50 meV left. The size correction (after Kumagai and Oba) uses a static permittivity of 11.5 to 12.7 by axis.", "The remaining notes are on the crystal's structure and ground state.", "r²SCAN puts Cu's and Ag's filled d levels too high, so such a compound's gap is typically 0.6 to 1.1 eV too narrow, and can close."], "caution": "Some of these results are doubtful; see the notes after them.", "structure": {"cell": {"a": 10.763, "b": 10.816, "c": 6.57}, "sites": [["Sr", "4a", 0, 0, 0], ["Cu", "8c", 0.1301, 0.2189, 0.4054], ["Ge", "4b", 0.25, 0.3536, 0.903], ["Se", "4b", 0.25, 0.0522, 0.2451], ["Se", "4b", 0.25, 0.3934, 0.2587], ["Se", "8c", 0.0765, 0.2471, 0.7589]], "relaxed_in": "r²SCAN", "starting_structure": "a calculated one from the Materials Project"}, "values": {"host_band_gap_eV": 1.7, "stable_charges": [1, -1], "transition_levels": [{"charges": "+1/-1", "above_valence_band_eV": 1.5, "below_conduction_band_eV": 0.2}], "formation_energy_with_fermi_level_at_valence_band_top_eV": {"+1": 0.05, "-1": 3.04, "-2": 5.06}, "formation_energy_with_fermi_level_in_mid_gap_eV": 0.9, "growth_for_these_energies": {"favours_the_defect": "most", "chemical_potentials_from_elements_at_0_K_eV": {"Mg": -2.4, "Cu": -0.09}, "in_equilibrium_with": ["the phases into which the crystal would decompose, in its place", "elemental Ge", "solid SrSe from the Materials Project", "solid Cu₅Ge₂Se₇ (structure by analogy)", "solid Sr₂Ge₂Se₅ from the Materials Project", "solid SrMgGeSe₄ from our own calculations"]}}, "ground_state": {"method": "r²SCAN", "program": "our DFT code", "energy_above_hull_meV_per_atom": 12, "magnetic_order": "none"}, "notes_on_the_results": {"notes": ["Aligned by the mean electrostatic potential, HSE06's valence-band top lies 0.62 eV below r²SCAN's, and its conduction-band bottom 0.15 eV above r²SCAN's, whose gap is 0.92 eV with the supercell's settings. Unless it is said below, a deep level stays put while those edges move, so its depth changes by that edge's shift.", "The level (+1/−1) takes more than one electron at once (negative U), and there the charge 0 lies 0.15 eV higher by a hydrogen-like estimate.", "At a charge of +1, it has 4 Se at 2.50 to 2.62 Å and 1 Cu at 2.70 Å, where Cu had 4 Se at 2.41 to 2.48 Å and 1 Cu at 2.58 Å. At a charge of −1, it has 4 Se at 2.47 to 2.63 Å and 1 Cu at 2.68 Å, where Cu had 4 Se at 2.41 to 2.48 Å and 1 Cu at 2.58 Å, and lies 0.3 Å off the site.", "At a charge of −3 it or the atoms near it can rearrange, but the best such structure that was found misses being stable by 0.77 eV where it comes nearest: it has 4 Se at 2.48 to 2.59 Å and 1 Cu at 2.69 Å, where Cu had 4 Se at 2.41 to 2.48 Å and 1 Cu at 2.58 Å.", "These energies put the crystal 12 meV per atom above its competing phases of other formulas, which is within the functional's error, so it is taken as level with them, which narrows the chemical potentials' range or fixes them.", "These numbers aren't settled, and are only for information. With the Fermi level at the valence-band top, the formation energy came out at 7.21 eV at a charge of −3.", "At a charge of −2, where it isn't stable, the last carriers may be the band's own, which only so small a cell holds near the defect. This Mg has its usual valence at a charge of +1, so at −1 the last electrons may be trapped on the host's atoms beside it, or lie in its own 3s shell. Only the nearest neighbours are listed, so longer bonds may be left out."], "on_the_method": {"known_error": "Twenty donors' levels were 0.15 eV from measured ones on average, but the seven deeper than 0.1 eV were 0.4 off and the worst 1.4; formation energies were 0.5 eV off for Schottky and Frenkel pairs, nearly all in halides, and a like calculation of neutral oxygen vacancies was 0.8 eV off."}}, "run_times": {"this_property": ["Our DFT code, r²SCAN single point (16 atoms, 32 k-points): 11 s on 4 vCPUs (Intel Xeon 6975P-C).", "Our DFT code, HSE06 single point with band energies (16 atoms, 63 k-points, bands at 3 k-points): 6.8 min on 16 vCPUs (Intel Xeon).", "Our DFT code, r²SCAN single point with band energies (16 atoms, 63 k-points, bands at 4 k-points): 29 s on 4 vCPUs (Intel Xeon).", "Our DFT code, r²SCAN DFPT Γ-point phonons, permittivity and Born charges with their ground state (16 atoms, 75 k-points, 320-point k-mesh for the density and further k-points of its own for the field's response): 8.2 min on 16 vCPUs (AMD EPYC).", "pydefect, finite-size charge corrections, 20 runs: 2 to 4 s each on 4 vCPUs (Intel Xeon), summing to 53 s.", "Its runs, timed or not, include those on the perfect crystal, and any on an element, but not those behind its hull of competing phases."]}}